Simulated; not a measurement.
{"molecule": "Ta(CF3)F4", "what": "The cross section and rate for the ionisation of tetrafluoro(trifluoromethyl)tantalum by electrons, with its polarisability, in the gas", "formula": "CF7Ta", "ligands": {"CF3": "trifluoromethyl"}, "about": "Each species is calculated as one molecule in vacuum, in its lowest form found. Molecules are chosen to fill series, and some have never been made.", "note": "Ta(CF3)F4 has 1 further Ta–F contact at a bonding distance (2.34 Å).", "series": ["The ions of TaF4X, in the gas"], "method": {"structure": "The lowest form found of the neutral, a singlet, from starts that the learned potential OrbMol-v2 proposed. It was relaxed in ωB97X-D3(BJ), in PySCF.", "cross_section": "The binary-encounter-Bethe (BEB) model of Kim and Rudd (Phys. Rev. A 50, 3954), a formula with no fitted constant, on the binding and kinetic energies of Hartree–Fock orbitals from PySCF 2.15.1. Those are in def2-TZVP. The level with the largest share (99%) of the orbital that ωB97X-D3(BJ)'s ion lacks is moved to ωB97M-V's vertical ionisation energy, as is any that lies above that, and the others keep Hartree–Fock's energies, which are often too deep. The rates depend strongly on those levels, so they're rougher than the peak. It's the total over all the ions that a collision gives, but leaves out excitation followed by autoionisation. Orbitals of like energies are listed together. Atoms beyond Ne have that basis uncontracted, and SBKJC core potentials, after Huo and Kim (Chem. Phys. Lett. 319, 576). Ionisation from those cores is left out.", "on_G₀W₀'s_levels": "The same sum, on ωB97X-D3(BJ)'s orbitals in that basis, with their binding energies from PySCF's G₀W₀ (density-fitted, by analytic continuation), and with no level moved. Each estimates a band of the photoelectron spectrum, without spin–orbit coupling, though beyond about 20 eV a real band often breaks up into satellites. Levels that DFT puts deeper than 40 eV only keep DFT's energies, and are marked so. A level's make-up is Löwdin's, in the free atoms' orbitals.", "dipole_and_polarisability": "ωB97M-V without its VV10 term, in PySCF, with all electrons in x2c-TZVPPall and diffuse functions. The polarisability is the electronic part alone, from the dipole in small static fields."}, "checks_against_measurements": ["On 1 measured peak cross section of a transition metal's compound, BEB on Hartree–Fock's levels is off by 0.30 Å² (2.0%), but that is too few to judge. BEB on G₀W₀'s levels is off by 9.7%.", "The rates, and the cross sections away from the peak, aren't checked.", "On 23 measured first photoelectron bands of transition metals' compounds (mostly closed shells), G₀W₀ is off by a mean of 0.25 eV (2.6%) and at most 0.7 eV, which passes the limit of 5% that was set beforehand. Their deeper levels aren't checked.", "On 16 measured polarisabilities (of hydrides, halides, three metallocenes and OsO4), ωB97M-V is off by a mean of 0.31 Å³ (3.6%), which passes the limit of 6% that was set beforehand, as do its trends. It had no case like this one, so this counts as unchecked."], "doubts": ["Some of these results are doubtful; see the notes after them."], "vertical_ionisation_energy_eV": {"ωB97M-V": 12.08, "PBE0-D3(BJ)": 11.9, "r²SCAN-D4": 11.58, "B2GP-PLYP-D3(BJ)": 12.06}, "Hartree–Fock_orbitals_[binding_eV,kinetic_eV,electrons]": [[13.8, 65.6, 2, "moved to the ionisation energy"], [18.3, 86.6, 10], [18.6, 90.7, 4], [19.1, 86.4, 4], [19.7, 80.4, 6], [20.1, 81.1, 4], [20.6, 77.1, 4], [21.0, 79.1, 2], [22.5, 68.8, 2], [23.1, 73.7, 4], [26.9, 78.8, 2], [42.5, 107.9, 2], [43.7, 105.4, 6], [45.2, 105.2, 4], [47.6, 92.6, 2], [55.0, 47.8, 6], [93.6, 36.2, 2], [313.3, 436.5, 2], [717.0, 1013.4, 14]], "BEB_cross_section_Å²": {"15 eV": 0.159, "20 eV": 0.631, "30 eV": 3.7, "50 eV": 7.57, "70 eV": 9.47, "100 eV": 10.6, "200 eV": 10.1, "500 eV": 6.92, "1000 eV": 4.46}, "its_peak": {"eV": 126, "Å²": 10.7}, "BEB_rate_coefficient_for_Maxwellian_electrons_m³_per_s": {"kT = 2 eV": {"value": 2.3e-17, "with_the_methods'_highest_and_lowest_ionisation_energies": [2.3e-17, 3e-17]}, "kT = 3 eV": {"value": 3.2e-16, "with_the_methods'_highest_and_lowest_ionisation_energies": [3.2e-16, 3.7e-16]}, "kT = 5 eV": {"value": 3.9e-15, "with_the_methods'_highest_and_lowest_ionisation_energies": [3.9e-15, 4.1e-15]}, "kT = 10 eV": {"value": 3.6e-14, "with_the_methods'_highest_and_lowest_ionisation_energies": [3.6e-14, 3.6e-14]}}, "on_G₀W₀'s_levels": {"G₀W₀_levels_[binding_eV,kinetic_eV,electrons,make-up]": [[12.2, 71.1, 2, "48% F 2p, 21% C 2p"], [15.7, 89.9, 10, "99% F 2p"], [16.1, 90.5, 4, "98% F 2p"], [16.5, 86.8, 4, "98% F 2p"], [16.9, 83.6, 2, "94% F 2p"], [17.3, 73.7, 2, "82% F 2p"], [17.4, 82.6, 6, "92% F 2p"], [17.9, 74.9, 4, "82% F 2p"], [18.2, 79.4, 2, "80% F 2p"], [19.8, 64.0, 2, "67% F 2p, 24% C 2p"], [20.7, 75.8, 4, "73% F 2p"], [23.9, 82.6, 2, "56% F 2p, 20% C 2s"], [36.5, 110.3, 2, "95% F 2s"], [37.5, 107.0, 6, "87% F 2s"], [38.7, 105.6, 4, "82% F 2s"], [40.0, 91.2, 2, "70% F 2s", "DFT's"], [49.2, 46.8, 6, "94% Ta 5p", "DFT's"], [83.4, 36.6, 2, "97% Ta 5s", "DFT's"], [286.5, 435.9, 2, "100% C 1s", "DFT's"], [675.1, 1012.9, 14, "100% F 1s", "DFT's"]], "BEB_cross_section_Å²": {"15 eV": 0.138, "20 eV": 1.6, "30 eV": 5.57, "50 eV": 10.0, "70 eV": 12.1, "100 eV": 13.1, "200 eV": 12.2, "500 eV": 8.18, "1000 eV": 5.24}, "its_peak": {"eV": 117, "Å²": 13.2}, "BEB_rate_coefficient_for_Maxwellian_electrons_m³_per_s": {"kT = 2 eV": 3.5e-17, "kT = 3 eV": 5.6e-16, "kT = 5 eV": 6.4e-15, "kT = 10 eV": 5.2e-14}, "agreement": "Its first level, at 12.23 eV, is 1% above ωB97M-V's vertical ionisation energy. Its peak is 23% above that on Hartree–Fock's levels, and its rate at kT = 3 eV is 72% above theirs."}, "in_ωB97M-V": {"dipole_moment_D": 0.74, "mean_polarisability_Å³": 8.33}, "atoms_in_ωB97X-D3(BJ)_Å": "Ta 0.000 0.000 0.000; F 1.555 0.376 1.706; C 0.572 -0.660 2.017; F -0.035 -0.275 3.126; F 1.260 -1.757 2.279; F -1.409 -0.639 -1.009; F -1.125 1.132 0.976; F 1.095 -1.433 -0.498; F 0.966 1.327 -0.856", "notes_on_the_results": {"doubts": ["ωB97M-V probably spreads the hole over the fluorines too widely. For 112 smaller fluorides where r²SCAN is similarly low, its vertical ionisation energy was a median 0.31 eV (2%) below CCSD(T)'s, and mostly 0.1 to 0.5 eV."]}, "run_times": ["ωB97X-D3(BJ) relaxations of a neutral species, with its vibrations, and its single points in four functionals and with spin–orbit coupling, and its ions at that structure, its Hartree–Fock orbitals and its dipole in small fields, in PySCF (9 atoms): 1,102 s on 8 vCPUs (AMD EPYC).", "ωB97X-D3(BJ) single points of a neutral and its cation, with the neutral's Hartree–Fock orbitals and G0W0 levels, in PySCF (9 atoms): 123 s on 8 vCPUs (AMD EPYC)."]}